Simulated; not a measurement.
{"step": "SiH(CH3)3* → SiH(CH3)2* + CH3*", "face": "Ru(0001)", "about": "Part of a network of reactions for the thermal atomic layer deposition of Ru on itself. The slab was cut from the crystal at rev-vdW-DF2's lattice (a = 2.711, c = 4.276 Å), and is 6.4 Å thick, with its lowest 50% of atoms held. In rev-vdW-DF2's tests of this slab with Cl, CO and an adatom, a finer k-mesh than the energies' moved an energy of adsorption by up to 0.01 eV (0.5%), a wider cell (where the site was the same) by 0.01 eV (0.6%), and more held layers by 0.07 eV (3.3%), where the percentages are of those energies' mean size.", "method": "Plane-wave PAW DFT in our DFT code. rev-vdW-DF2 made the structures and vibrations, from starts that learned potentials proposed, and r²SCAN+rVV10, optB88-vdW and RPBE are single points on those structures. optB88-vdW is close kin to rev-vdW-DF2, so their agreement shows little, and RPBE has no dispersion, so it binds large fragments too weakly. A star marks what is adsorbed. Each fragment is alone in its cell on a clean face, where a film that grows is crowded and rough. Energies are electronic, with no zero-point energy unless they say so. The slab is Ru64, with its lowest 32 atoms held, in a cell of 1.02 nm² by 25 Å, with a dipole correction. Its k-mesh is 2×2 shifted for structures and 3×3 shifted for energies, which are extrapolated from a Gaussian smearing of 0.2 eV. Each energy had a search for lower electronic states. rev-vdW-DF2's also tested for a magnet, and the other methods have spin only where it found one. Wavenumbers are with the slab held still, so by the reduced mass the stretch of a bond to one of its atoms is too low, by up to about half where that atom is much the lighter. Reactants and products are each at their lowest found, and apart, from runs that aren't among those timed here. For a metal complex that any cycle doses, a whole silane, H2, O2, O3 and N2O, that is only among the forms in which it lands from the gas. Free molecules and solids were relaxed in rev-vdW-DF2 too, in cells and meshes of their own, and each method has one cutoff for them and the slab. Atoms count as bonded within 1.22 times the sum of their covalent radii plus 0.1 Å, and hollows of different stacking aren't told apart.", "search": "The learned potential PET-MAD began 18 scans and 40 guesses with the bonds half made, and refined the lowest, which it also tried at 24 other places. Another learned potential climbed from 32 copies of the lowest tops. DFT tried 4 of the lowest paths, and a lower one may exist. Moves between sites and conformers are taken to be faster than the step. One calculator jumped between all these structures, which is the likely cause of any warning on its trajectory's energy.", "known_errors": ["Against 15 barriers of small molecules on Ru, Rh, Ir and NiAl, derived from measurements (three are those of functionals that match molecular beams, one of them RPBE), the mean absolute error was 0.41 eV (46% of the mean size) in rev-vdW-DF2, 0.50 (55%) in r²SCAN+rVV10, 0.35 (39%) in optB88-vdW and 0.16 (18%) in RPBE. On average rev-vdW-DF2 put the 7 from the gas 0.56 eV (77%) too low, the 5 splittings on the surface 0.29 eV (31%) too low and the 3 recombinations 0.28 eV (22%) too high. In rev-vdW-DF2, 29 differences between them of over 0.2 eV (0.87 on average) were 58% off, and 86% had the right sign. So rev-vdW-DF2 missed our pass mark (0.2 eV and 25%, with differences under 50% off and 85% right in sign). RPBE met it. Trends between faces are barely tested. No measured case had a halogen, a precursor or a large ligand, or was on Mo or a silicide.", "A random 162 steps were searched again on PET-MAD alone, about three times as hard and from another seed. In rev-vdW-DF2 its top was over 0.1 eV lower (about 14% of a typical barrier) in 24, and that much higher in 11. Only 10 of the lower ones were converged saddles that lead to the products, and those were at most 0.5 eV lower.", "As a test of the program alone, VASP made r²SCAN+rVV10 single points on the same structures for 1099 steps of smaller fragments without spin. Its barriers differed from our DFT code's by a mean 0.004 eV (0.6% of their mean size), and by at most 0.03."], "outcome": "The top is a saddle that was converged on DFT's forces, with a negative curvature along its mode. DFT relaxations from its two sides gave the structures before and after it. Those could stop at 0.05 eV/Å, so either may be a shelf and no true minimum.", "top_above_the_reactants_eV": {"r²SCAN+rVV10": 0.55, "optB88-vdW": 1.02, "RPBE": 1.54}, "top_above_the_free_molecule_eV": {"r²SCAN+rVV10": -0.03, "optB88-vdW": 0.51, "RPBE": 1.89, "signs": "too near zero to tell"}, "reaction_energy_eV": {"rev-vdW-DF2": -1.88, "r²SCAN+rVV10": -2.16, "optB88-vdW": -1.54, "RPBE": -1.18, "range": "0.98 eV, 58% of their mean size (0.62 eV without RPBE)", "signs": "agree"}, "rates": {"about": "By transition-state theory, at kT/h over the highest in free energy of the top and the two sides, with no tunnelling, diffusion or count of equivalent paths. Where two fragments meet, a constant is per site, and is to be multiplied by both coverages. The adsorbate's atoms vibrate harmonically on a rigid slab, with imaginary modes and those under 50 cm⁻¹ raised to that, which understates the entropy of what is loosely bound.", "°C": [200, 300, 400], "forward": {"rev-vdW-DF2_zero_point_change_to_the_top_eV": -0.08, "rev-vdW-DF2_prefactor_over_the_top_at_300_°C_per_s": "1.7e+10", "log10_rate_constant_per_s": {"rev-vdW-DF2": [3.3, 4.5, 5.3], "r²SCAN+rVV10": [5.3, 6.1, 6.7], "optB88-vdW": [0.3, 2.0, 3.2], "RPBE": [-5.2, -2.6, -0.7], "range": [10.5, 8.7, 7.4], "range_without_RPBE": [5.0, 4.1, 3.5]}}, "backward": {"rev-vdW-DF2_zero_point_change_to_the_top_eV": 0.03, "rev-vdW-DF2_prefactor_over_the_top_at_300_°C_per_s": "2.4e+12", "log10_rate_constant_per_s": {"rev-vdW-DF2": [-15.8, -10.9, -7.5], "r²SCAN+rVV10": [-16.8, -11.8, -8.2], "optB88-vdW": [-15.1, -10.4, -7.0], "RPBE": [-16.9, -11.8, -8.2], "range": [1.8, 1.4, 1.2], "range_without_RPBE": [1.7, 1.4, 1.2]}}, "from_the_gas": {"about": "Of an ideal gas that is trapped at every collision, and then either leaves or takes this step, on 15 sites a nm².", "collisions_per_site_and_s_at_10_Pa": [9400.0, 8500.0, 7900.0], "log10_chance_per_collision": {"rev-vdW-DF2": [-7.9, -7.4, -7.0], "r²SCAN+rVV10": [-4.3, -4.4, -4.4], "optB88-vdW": [-10.0, -9.1, -8.4], "RPBE": [-24.7, -21.2, -18.8], "range": [20.4, 16.8, 14.4], "range_without_RPBE": [5.7, 4.7, 4.0]}}}, "in_rev-vdW-DF2": {"apart": {"SiH(CH3)3*": "no bond to the slab", "CH3*": "C to 3 Ru", "SiH(CH3)2*": "Si to 3 Ru; H to 1 Ru"}, "along_the_path": {"before": {"eV_against_the_top_on_the_structures_mesh": -0.75, "parting_Si5–C7_Å": 1.88, "bonded": "no bond to the slab"}, "top": {"eV_against_the_top_on_the_structures_mesh": 0.0, "parting_Si5–C7_Å": 2.06, "bonded": "C to 1 Ru (×3); H to 1 Ru (×2); Si to 3 Ru"}, "after": {"eV_against_the_top_on_the_structures_mesh": -1.14, "parting_Si5–C7_Å": 2.94, "bonded": "Si to 3 Ru; C to 2 Ru; H to 1 Ru; C to 1 Ru"}}, "at_the_top": {"bonds_to_the_slab_Å": {"C1–Ru(s)": [2.44], "H2–Ru(s)": [1.98], "Si5–Ru(s)": [2.6, 2.83, 2.83], "C7–Ru(s)": [2.34], "C11–Ru(s)": [2.44], "H12–Ru(s)": [1.98]}, "own_bonds_Å": {"C1–H2": 1.14, "C1–Si5": 1.93, "Si5–H6": 1.53, "Si5–C7": 2.06, "Si5–C11": 1.93, "C11–H12": 1.14}, "bader_charge_e": -0.07, "bader_charges_e": {"C1": -0.73, "Si5": 2.36, "C7": -0.61, "C11": -0.73}, "work_function_eV": {"clean": 5.3, "with_it": 4.43}, "d_band_centre_of_the_bonded_atoms_when_clean_eV": -1.46, "largest_move_of_a_slab_atom_Å": 0.12, "wavenumbers_cm-1": "191i 78 80 92 112 177 250 254 315 343 346 360 414 525 587 617 680 702 737 741 761 927 974 1174 1257 1270 1279 1293 1307 1353 1400 1404 1920 2396 2398 2420 2945 2947 2962 3018 3019 3034", "structure_Å": "C1 0.00 0.00 2.49; H2 -0.66 -0.55 1.73; H3 0.31 -0.82 3.16; H4 -0.71 0.66 3.01; Si5 1.62 1.04 2.32; H6 1.62 1.25 3.83; C7 1.61 3.09 2.35; H8 1.61 3.99 1.65; H9 2.51 3.23 2.97; H10 0.71 3.22 2.96; C11 3.24 0.00 2.49; H12 3.89 -0.55 1.73; H13 2.92 -0.82 3.15; H14 3.95 0.65 3.01; Ru(s) 0.24 0.03 0.06; Ru(s) 3.00 0.04 0.06; Ru(s) 1.62 2.41 0.12"}}, "notes": ["SiH(CH3)3* is taken as it lands from the gas, with no full bond from its Si to the slab. A form with one may be much lower, and may be the one in which it lands on another face.", "In RPBE the reactant lies above the free molecule at this structure, so that method's rates here mean little."], "doubts": ["Some of these results are doubtful; see the notes after them."], "notes_on_the_results": {"doubts": ["On PET-MAD the molecule broke as it landed in 32 of 112 tries, so it probably also has a faster way to split than this one."]}, "run_times": ["a search for a fragment's poses with the learned potential PET-MAD (78 atoms): 871 s on 16 vCPUs (Intel Xeon).", "a search for a step's saddles with the learned potential PET-MAD (78 atoms): 1,568 s on 16 vCPUs (Intel Xeon).", "rev-vdW-DF2 search for a saddle and its ends in our DFT code, with the learned potential PET-MAD choosing the steps, 3 runs (78 atoms): 1,327 to 2,343 s each on 16 vCPUs (AMD EPYC, Intel Xeon).", "rev-vdW-DF2 relaxation of a slab in our DFT code (64 atoms): 29 s on 16 vCPUs (AMD EPYC).", "rev-vdW-DF2 single point on a slab in our DFT code, with a search for lower electronic states, 3 runs (64 to 78 atoms): 18 to 432 s each on 16 vCPUs (AMD EPYC, Intel Xeon).", "r²SCAN+rVV10 single point on a slab in our DFT code, with a search for lower electronic states, 2 runs (64 to 78 atoms): 115 to 147 s each on 16 vCPUs (AMD EPYC).", "optB88-vdW single point on a slab in our DFT code, with a search for lower electronic states, 2 runs (64 to 78 atoms): 35 to 50 s each on 16 vCPUs (AMD EPYC).", "RPBE single point on a slab in our DFT code, with a search for lower electronic states, 2 runs (64 to 78 atoms): 31 to 135 s each on 16 vCPUs (AMD EPYC, Intel Xeon).", "searches for saddles and their ends with a learned potential, and not DFT (78 atoms): 6 s on one shared H100.", "rev-vdW-DF2 relaxation of a held top in our DFT code, with the learned potential PET-MAD choosing the steps (78 atoms): 144 s on 16 vCPUs (Intel Xeon).", "rev-vdW-DF2 force constants of an adsorbate by finite differences in our DFT code, 3 runs (78 atoms): 541 to 1,293 s each on 16 vCPUs (AMD EPYC, Intel Xeon)."]}